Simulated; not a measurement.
{"formula": "Cs4Np3VS8", "space_group": "R-3m", "property": "relaxed structure and formation energy", "method": {"name": "r²SCAN+rVV10", "program": "dft", "known_error": "On compounds of Pa to Cm in our tests, with or without rVV10, it missed over 50 measured formation enthalpies by 0.07 to 0.08 eV per atom and 147 volumes by 2.2% on average."}, "notes": ["A learned potential took the relaxation's first steps, and DFT finished it. No distortion of lower symmetry was looked for, except any that an order of spins or orbitals brings, so the crystal may be unstable against one.", "The values with spin–orbit coupling rest on a further run, with no atom moved and the spins started along c. All the others leave it out. With Pa to Cm we haven't tested the coupling's effect on the formation energy against measurement, and it can differ much between functionals and between programs.", "The hull is built from a list of measured and predicted phases of these elements, in the same method. Most of those were relaxed by a learned potential and then loosely by DFT, which in a few left the potential's cell as it was.", "In our tests the cohesive energies of 22 transition metals missed by 0.4 eV per atom on average, and a compound carries its elements' errors in proportion.", "In our tests the cohesive energies of Th to Cm missed by up to 1 eV per atom.", "The states at the Fermi level are averaged over about 0.1 eV.", "A label such as Cs1 counts that element's sites, in the structure's order.", "The formation energy is relative to bcc Cs, α-Np, bcc V and orthorhombic S₈.", "Our list of phases has no other structure of this formula, so none was compared.", "A partly filled 5f shell has several states in r²SCAN, and a calculation can end in one that is up to 0.1 eV per atom above the lowest, with another gap and another ranking of the magnetic orders.", "The moments on neptunium are the spins alone, without the orbital moment, which opposes the spin and is usually as large or larger. The real moments on neptunium, and their order, may be quite different, or they may vanish.", "Neptunium has no stable isotope, so this crystal is radioactive.", "Without a U, r²SCAN+rVV10 can turn an insulating sulfide or selenide with moments into a metal, as r²SCAN did GaV₄S₈ in our tests, though most such metals had no gap in HSE06 either.", "r²SCAN+rVV10 can give a metal moments that are too large, or that the real one lacks, and can choose the wrong order."], "caution": "Some of these results are doubtful; see the notes after them.", "structure": {"cell": {"a": 8.077, "c": 24.092}, "sites": [["Cs", "3a", 0, 0, 0], ["Cs", "9e", 0.5, 0, 0], ["Np", "9d", 0.5, 0, 0.5], ["V", "3b", 0, 0, 0.5], ["S", "6c", 0, 0, 0.2296], ["S", "18h", 0.1608, 0.8392, 0.5599]], "relaxed_in": "r²SCAN+rVV10", "before_relaxation": {"source": "a calculated one from the Alexandria database", "space_group": "R-3m", "cell": {"a": 8.063, "c": 24.147}, "sites": [["Cs", "3a", 0, 0, 0], ["Cs", "9e", 0.5, 0, 0], ["Np", "9d", 0.5, 0, 0.5], ["V", "3b", 0, 0, 0.5], ["S", "6c", 0, 0, 0.2278], ["S", "18h", 0.1598, 0.8402, 0.5586]]}}, "values": {"formation_energy_eV_per_atom": -1.754, "energy_above_hull_meV_per_atom": 45, "cohesive_energy_eV_per_atom": 4.72, "band_gap_eV": 0.0, "states_at_fermi_level_per_eV_per_atom": 0.21, "unenhanced_sommerfeld_coefficient_mJ_per_K2_per_mol_of_atoms": 0.49, "density_g_per_cm3": 5.67, "volume_Å3_per_atom": 28.36, "magnetic_order": "ferromagnetic", "kind_of_order_is_decided_in_this_method": false, "net_moment_μB_per_formula_unit": 14.0, "formation_energy_with_spin_orbit_eV_per_atom": -1.731, "band_gap_with_spin_orbit_eV": 0.0, "states_at_fermi_level_with_spin_orbit_per_eV_per_atom": 0.19, "dimensions_of_bonding": 3, "is_polar": false, "nearest_neighbours_Å": {"V–S": 2.67, "Np–S": 2.78, "Cs–S": 3.42}, "neighbours": {"Cs1": "6 S at 3.53 Å", "Cs2": "6 S (2 at 3.42 and 4 at 3.44 Å)", "Np": "6 S at 2.78 Å [NpS₆ octahedron, angles 82 to 98°]", "V": "6 S at 2.67 Å [VS₆ octahedron, angles 86 to 94°]", "S1": "3 Np at 2.78 Å and 3 Cs at 3.42 Å", "S2": "1 V at 2.67 Å, 2 Np at 2.78 Å and 3 Cs (2 at 3.44 and 1 at 3.53 Å)"}, "lowest_mixture_of_other_formulas": [{"formula": "CsNpS2", "space_group": "P6_3/mmc", "share_of_atoms": 0.75, "formation_energy_eV_per_atom": -1.926, "structure_is_from": "Alexandria"}, {"formula": "Cs3VS4", "space_group": "Pnma", "share_of_atoms": 0.167, "formation_energy_eV_per_atom": -1.453, "structure_is_from": "the Materials Project"}, {"formula": "VS", "space_group": "P6_3/mmc", "share_of_atoms": 0.083, "formation_energy_eV_per_atom": -1.338, "structure_is_from": "the Materials Project"}], "energy_above_that_mixture_meV_per_atom": 45}, "notes_on_the_results": {"notes": ["Another state ties with parallel spins, which are shown by convention.", "Through its 6 S, Np shares edges with 4 Np and 2 V. Through its 6 S, V shares edges with 6 Np. That count leaves out Cs.", "The magnetic order is undecided, since the lowest states are too close to rank with confidence.", "Its Fermi level lies about 0.3 eV below a gap of about 0.5 eV, with 1 hole between them for every 16 atoms. r²SCAN puts the filled 5f levels of neptunium too high and the empty ones too low, which can close a gap, and then makes its magnetic order unreliable."]}, "run_times": {"relaxation_and_ground_state": ["The learned potential PET-OMat, first guess at the structure, which DFT may not use (16 atoms): 8 s on 4 vCPUs (AMD EPYC).", "r²SCAN+rVV10 single point (16 atoms, 25 k-points, spin-polarised): 3.5 min on 4 vCPUs (Intel Xeon).", "r²SCAN+rVV10 single point, 14 runs (spin-polarised): from 34 s (16 atoms, 100 k-points, light settings) to 14 min (64 atoms, 64 k-points, light settings) on 16 vCPUs (Intel Xeon), summing to 47 min.", "r²SCAN+rVV10 relaxation (16 atoms, 108 k-points, spin-polarised, 6 steps): 4.8 min on 16 vCPUs (Intel Xeon).", "r²SCAN+rVV10 single point with band energies, 2 runs (16 atoms, 784 k-points, spin-polarised): 3.1 min (bands at 3 k-points) and 4.4 min (bands at 65 k-points) on 16 vCPUs (Intel Xeon).", "r²SCAN+rVV10 single point with density of states (16 atoms, 50 k-points, 400-point k-mesh for the density of states, spin-polarised): 91 s on 16 vCPUs (Intel Xeon).", "r²SCAN+rVV10+SOC single point with density of states (16 atoms, 50 k-points, 400-point k-mesh for the density of states): 8.3 min on 16 vCPUs (Intel Xeon).", "Together these used 19 vCPU-hours."]}}